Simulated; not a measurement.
{"formula": "Rb2CrAgH6", "space_group": "P-3m1", "property": "effective masses", "method": {"name": "r²SCAN without spin–orbit coupling or phonons, as the bare bands' conductivity masses, averaged over each edge's carriers at 300 K", "program": "The DFT code and BoltzTraP2 26.3.1", "known_error": "We have no test on magnets, whose masses depend strongly on the functional."}, "notes": ["A carrier's mass is the harmonic mean over directions.", "The distance to the next band is the least at one k-point, among the states within 0.1 eV of the edge.", "The masses are averaged over magnetic domains.", "The moments are held in their order, which a real crystal may have lost at 300 K. Another order, even of nearly the same energy, can halve or double a heavy mass.", "Values are capped at 50 mₑ. A heavier mass is only rough, and the interpolation's noise can make it far too light.", "The remaining notes are on the crystal's structure and ground state.", "r²SCAN can choose the wrong magnetic order, or give one to a crystal that really has none."], "caution": "The crystal's structure or ground state is in some doubt; see the notes after the results.", "structure": {"cell": {"a": 6.003, "c": 5.28}, "sites": [["Rb", "2d", "1/3", "2/3", 0.2379], ["Cr", "1a", 0, 0, 0], ["Ag", "1b", 0, 0, 0.5], ["H", "6i", 0.1347, 0.8653, 0.7995]], "relaxed_in": "r²SCAN", "starting_structure": "a calculated one, made by putting other elements into a structure from the Materials Project or the Crystallography Open Database and relaxing it with the learned potential PET-OMat"}, "values": {"electron_mass_mₑ": 1.3, "electron_masses_by_direction_mₑ": {"in the ab plane": "over 50", "along c": 0.45}, "electron_density_of_states_mass_mₑ": 4.6, "effective_density_of_conduction_states_at_300_K_per_cm3": 2.5e+20, "distance_to_the_next_conduction_band_of_its_spin_eV": 0.99, "hole_mass_mₑ": 2.6, "hole_masses_by_direction_mₑ": {"in the ab plane": 4.2, "along c": 1.4}, "hole_density_of_states_mass_mₑ": 3.9, "effective_density_of_valence_states_at_300_K_per_cm3": 2e+20, "distance_to_the_next_valence_band_of_its_spin_eV": 0.0}, "ground_state": {"method": "r²SCAN", "program": "dft", "energy_above_hull_meV_per_atom": 47, "magnetic_order": "antiferromagnetic"}, "notes_on_the_results": {"notes": ["Electrons: 65 mₑ in the ab plane and 0.45 along c, with a harmonic mean of 1.33. Their density-of-states mass, with all bands and valleys, is 4.58 mₑ. At the edge's own wavevector, the next band of its spin lies 1.27 eV higher. Among the states within 0.1 eV of the edge, that vertical distance falls to about 0.99 eV.", "The magnetic cell is twice as large as the crystal's primitive cell. That folds the bands, so the next band can be the same one, brought from another wavevector.", "The remaining notes are on the crystal's structure and ground state.", "Without a U, the gap in r²SCAN of a compound with moments on an open d shell can be several times too narrow."]}, "run_times": {"this_property": ["r²SCAN single point with band energies, 6 runs (20 atoms, 126 k-points, spin-polarised): from 15 s (bands at 53 k-points) to 30 s (bands at 265 k-points) on 16 vCPUs, summing to 2.4 min.", "BoltzTraP2, band interpolation and Boltzmann transport (20 atoms, 10 bands, 654 irreducible k-points): 30 s on 4 vCPUs (AMD EPYC).", "Together these used 40 vCPU-minutes."]}}